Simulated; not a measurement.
{"formula": "NaF", "space_group": "Fm-3m", "property": "relaxed structure and ground state", "method": {"name": "r²SCAN", "program": "ABINIT 10.8.3", "in_general": "The crystal is relaxed with density functional theory in ABINIT, a plane-wave PAW code, using r²SCAN, a meta-GGA functional, with spin. DFT starts from a learned potential's guess (PET-MAD or PET-OMat) where that lies near the starting structure, and from the starting structure too where the guess goes far. A few collinear magnetic orders are tried wherever a moment survives, and the relaxation keeps the starting symmetry unless such an order lowers it. All this is at 0 K, for perfectly ordered crystals, without zero-point energy, spin–orbit coupling, a Hubbard U or long-range dispersion forces. ABINIT's PAW files are the JTH set, which was made with PBE.", "caveats": ["With this program's PAW files, the formation energies of some oxides, nitrides and fluorides lay 0.04 to 0.07 eV per atom from another program's in tests."]}, "values": {"volume_Å3_per_atom": 12.27, "density_g_per_cm3": 2.84, "formation_energy_eV_per_atom": -2.939, "band_gap_eV": 7.19, "least_direct_gap_eV": 7.19, "magnetic_order": "none"}, "structure": {"cell": {"a": 4.613}, "sites": [["Na", "4a", 0, 0, 0], ["F", "4b", 0.5, 0.5, 0.5]], "relaxed_in": "r²SCAN", "starting_structure": "a measured one from the Crystallography Open Database", "before_relaxation": {"space_group": "Fm-3m", "cell": {"a": 4.634}, "sites": [["Na", "4a", 0, 0, 0], ["F", "4b", 0.5, 0.5, 0.5]]}}, "measured": ["Measured at 303 K: a = 4.634 Å (Deshpande, Acta Crystallographica, 1961; COD 9007457). The relaxed volume is 1.4% smaller."], "notes_on_the_results": {"notes": ["Relaxed NaF: space group Fm-3m, 2 atoms in the primitive cell, 12.27 Å³ per atom, 2.84 g/cm³", "Neighbours: Na has 6 F at 2.31 Å [NaF₆ octahedron]. F has 6 Na at 2.31 Å. The shortest Na–Na distance is 3.26 Å.", "Formation energy: −2.939 eV per atom, from bcc Na (space group Im-3m) and F₂ molecules.", "Magnetism: no moments survive from a start with parallel spins.", "Band gap (r²SCAN): 7.19 eV, direct, at Γ."]}, "run_times": {"this_calculation": ["ABINIT, r²SCAN single point, 2 runs (2 atoms): 17 s (9×9×9 k-mesh) and 21 s (6×6×6 k-mesh, spin-polarised, light settings) on 16 vCPUs (AMD EPYC).", "The learned potential PET-OMat, finite-difference Hessian to precondition DFT's relaxation (2 atoms): 15 s on 4 vCPUs (AMD EPYC).", "ABINIT, r²SCAN relaxation (2 atoms, 6×6×6 k-mesh, 3 steps): 31 s on 16 vCPUs (AMD EPYC).", "ABINIT, r²SCAN single point with band energies (2 atoms, 7×7×7 k-mesh, bands at 98 k-points): 23 s on 16 vCPUs (AMD EPYC).", "Together these used 26 vCPU-minutes."]}}